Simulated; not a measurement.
{"formula": "LiCd2InS4", "space_group": "I-42m", "property": "effective masses", "method": {"name": "r²SCAN without spin–orbit coupling or phonons, as the bare bands' conductivity masses, averaged over each edge's carriers at 300 K", "program": "The DFT code and BoltzTraP2 26.3.1", "known_error": "In our tests against HSE06 with spin–orbit coupling, r²SCAN's mean masses were 8% off for the electrons of 12 semiconductors and 13% off for the holes of nine, which were mostly too light."}, "notes": ["A carrier's mass is the harmonic mean over directions.", "The distance to the next band is the least at one k-point, among the states within 0.1 eV of the edge.", "Spin–orbit coupling on its heavy atoms can change the masses markedly.", "Spin–orbit coupling splits a degenerate valence top, and can make the holes' density-of-states mass lighter.", "The remaining notes are on the crystal's structure and ground state.", "The gap in r²SCAN is typically 20 to 30% too narrow, by our tests."], "values": {"electron_mass_mₑ": 0.24, "electron_masses_by_direction_mₑ": {"in the ab plane": 0.24, "along c": 0.25}, "electron_density_of_states_mass_mₑ": 0.23, "effective_density_of_conduction_states_at_300_K_per_cm3": 2.8e+18, "conduction_bottom_at": "Γ", "distance_to_the_next_conduction_band_eV": 1.79, "hole_mass_mₑ": 1.0, "hole_masses_by_direction_mₑ": {"in the ab plane": 1.0, "along c": 1.0}, "hole_density_of_states_mass_mₑ": 2.3, "effective_density_of_valence_states_at_300_K_per_cm3": 9e+19, "valence_top_at": "Γ", "distance_to_the_next_valence_band_eV": 0.0}, "structure": {"cell": {"a": 5.801, "c": 11.467}, "sites": [["Li", "2a", 0, 0, 0], ["Cd", "4d", 0, 0.5, 0.25], ["In", "2b", 0, 0, 0.5], ["S", "8i", 0.2481, 0.2481, 0.1191]], "relaxed_in": "r²SCAN", "starting_structure": "a calculated one from the Alexandria database"}, "ground_state": {"method": "r²SCAN", "program": "dft", "energy_above_hull_meV_per_atom": 2, "magnetic_order": "none"}, "notes_on_the_results": {"notes": ["Two bands meet at the valence top, to within 5 meV."]}, "run_times": {"this_property": ["r²SCAN single point with band energies (8 atoms, 75 k-points, bands at 30 k-points): 8 s on 4 vCPUs (AMD EPYC).", "r²SCAN single point with band energies, 5 runs (8 atoms, 75 k-points): from 11 s (bands at 151 k-points) to 19 s (bands at 230 k-points) on 16 vCPUs (Intel Xeon), summing to 72 s.", "BoltzTraP2, band interpolation and Boltzmann transport (8 atoms, 4 bands, 637 irreducible k-points): 13 s on 4 vCPUs (AMD EPYC).", "Together these used 21 vCPU-minutes."]}}